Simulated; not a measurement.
{"formula": "Ta3SiS6", "space_group": "P6_3/mcm", "property": "electric field gradients and quadrupole couplings", "method": {"name": "r²SCAN", "program": "dft", "known_error": "In our tests on 74 crystals, 83 quadrupole couplings of various elements lay typically 10% from the measured ones, and within 25% four times in five, though small ones can be far off."}, "notes": ["The gradients are for atoms at rest. Vzz is the tensor's principal value of largest size. A coupling is the size of eQVzz/h, for the isotope's tabulated quadrupole moment Q (Stone, IAEA, INDC(NDS)-0833, 2021). A site's number counts its element's sites in the structure's order.", "Spin–orbit coupling is left out, which can move the gradients at and beside Ta. In our tests it moved some heavy elements' by next to nothing, and Bi's in Bi₂Se₃ by over half."], "caution": "Some of these results are doubtful; see the notes after them.", "values": {"sites": {"Ta1": {"Vzz_1e21_V_per_m2": -13.7, "asymmetry": 0.0, "isotope": "181Ta", "quadrupole_coupling_size_MHz": 1050, "highest_NQR_line_MHz": 225}, "Ta2": {"Vzz_1e21_V_per_m2": -3.11, "asymmetry": 0.0, "isotope": "181Ta", "quadrupole_coupling_size_MHz": 239, "highest_NQR_line_MHz": 51.2}, "Si": {"Vzz_1e21_V_per_m2": 0.32, "asymmetry": 0.0}, "S": {"Vzz_1e21_V_per_m2": 4.99, "asymmetry": 0.33, "Vzz_axis": "towards a neighbouring Si", "isotope": "33S", "quadrupole_coupling_size_MHz": 8.37, "highest_NQR_line_MHz": 4.26}}}, "structure": {"cell": {"a": 5.747, "c": 13.08}, "sites": [["Ta", "2a", 0, 0, 0.25], ["Ta", "4c", "1/3", "2/3", 0.25], ["Si", "2b", 0, 0, 0], ["S", "12k", 0.3322, 0, 0.1297]], "relaxed_in": "r²SCAN", "starting_structure": "a guess, made by putting other elements into another crystal's structure, and relaxing or resizing it with learned potentials"}, "ground_state": {"method": "r²SCAN", "program": "dft", "energy_above_hull_meV_per_atom": 84, "magnetic_order": "none"}, "notes_on_the_results": {"notes": ["By Löwdin's projections, S's p orbital along the axis of Vzz holds 1.41 electrons, and the two across it 1.53 each on average. These counts move charge from anions to cations, so they compare only between sites with like neighbours, and to about 0.03 electron. In our tests an imbalance of under 0.2 electron followed the gradient poorly.", "At Ta1, Ta2 and Si, a coarser mesh of k-points may change the gradient by up to a quarter, or by 0.04 × 10²¹ V/m² where it is small."]}, "run_times": {"this_property": ["r²SCAN single point with electric field gradients, 2 runs (20 atoms): 8 s (324 k-points) and 9 s (605 k-points) on 16 vCPUs.", "r²SCAN single point (20 atoms, 324 k-points): 10 s on 16 vCPUs (AMD EPYC).", "Together these used 7.2 vCPU-minutes."]}}